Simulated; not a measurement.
{"formula": "SrYCu2O5", "space_group": "P4/mmm", "property": "relaxed structure and formation energy", "method": {"name": "r²SCAN", "program": "dft", "known_error": "On oxides and halides in our tests, it missed measured formation enthalpies by 0.07 eV per atom and volumes by 1% on average. Its competing phases and elements may have used any of our builds. Put on one zero, their energies agreed within 0.13 meV per atom in nine of ten, but about one magnetic run in fifty ended in another state."}, "notes": ["A learned potential took the relaxation's first steps, and DFT finished it. No distortion of lower symmetry was looked for, except any that an order of spins or orbitals brings, so the crystal may be unstable against one.", "The hull is built from a list of measured and predicted phases of these elements, in the same method. Most of those were relaxed by a learned potential and then loosely by DFT, which in a few left the potential's cell as it was.", "In our tests the cohesive energies of 22 transition metals missed by 0.4 eV per atom on average, and a compound carries its elements' errors in proportion.", "A label such as O1 counts that element's sites, in the structure's order.", "The formation energy is relative to fcc Sr (ferromagnetic in r²SCAN, unlike the real metal; the moments lower that metal by about 8 meV per Sr atom), hcp Y (ferromagnetic in r²SCAN, unlike the real metal; the moments lower that metal by about 40 meV per Y atom), fcc Cu and O₂ molecules.", "Our list of phases has no other structure of this formula, so none was compared.", "Its gap is called direct or indirect in the zone of the magnetic cell, which is twice as large as the crystal's primitive cell and folds its bands.", "r²SCAN can choose the wrong magnetic order, or give one to a crystal that really has none."], "caution": "Some of these results are doubtful; see the notes after them.", "values": {"formation_energy_eV_per_atom": -2.125, "energy_above_hull_meV_per_atom": 43, "cohesive_energy_eV_per_atom": 5.23, "band_gap_eV": 0.07, "gap_is_direct": false, "least_direct_gap_eV": 0.55, "density_g_per_cm3": 5.95, "volume_Å3_per_atom": 11.89, "magnetic_order": "antiferromagnetic", "kind_of_order_is_decided_in_this_method": true, "net_moment_μB_per_formula_unit": 0.0, "dimensions_of_bonding": 3, "is_polar": false, "nearest_neighbours_Å": {"Cu–O": 1.93, "Y–O": 2.38, "Sr–O": 2.7}, "neighbours": {"Sr": "12 O (4 at 2.70 and 8 at 2.95 Å) [SrO₁₂ cuboctahedron]", "Y": "8 O at 2.38 Å [YO₈ cube]", "Cu": "5 O (4 at 1.93 and 1 at 1.97 Å) [CuO₅ square pyramid]", "O1": "2 Cu at 1.97 Å (180° apart) and 4 Sr at 2.70 Å", "O2": "2 Cu at 1.93 Å (163° apart), 2 Y at 2.38 Å and 2 Sr at 2.95 Å"}, "shortest_distances_of_other_pairs_Å": {"Y–Cu": 3.19, "Sr–Cu": 3.34, "Cu–Cu": 3.42, "Sr–Y": 3.68, "Sr–Sr": 3.81, "Y–Y": 3.81}, "lowest_mixture_of_other_formulas": [{"formula": "YCu2O4", "space_group": "C2/c", "share_of_atoms": 0.467, "formation_energy_eV_per_atom": -1.91, "structure_is_from": "the Materials Project"}, {"formula": "Sr2CuO3", "space_group": "Immm", "share_of_atoms": 0.267, "formation_energy_eV_per_atom": -2.317, "structure_is_from": "the Materials Project"}, {"formula": "SrCu2O4", "space_group": "I4_1/a", "share_of_atoms": 0.156, "formation_energy_eV_per_atom": -1.467, "structure_is_by_analogy": true}, {"formula": "Y2O3", "space_group": "Ia-3", "share_of_atoms": 0.111, "formation_energy_eV_per_atom": -3.871, "structure_is_from": "the Materials Project"}], "energy_above_that_mixture_meV_per_atom": 43}, "structure": {"cell": {"a": 3.814, "c": 7.358}, "sites": [["Sr", "1a", 0, 0, 0], ["Y", "1b", 0, 0, 0.5], ["Cu", "2h", 0.5, 0.5, 0.2673], ["O", "1c", 0.5, 0.5, 0], ["O", "4i", 0, 0.5, 0.3064]], "relaxed_in": "r²SCAN", "before_relaxation": {"source": "a calculated one from the Alexandria database", "space_group": "P4/mmm", "cell": {"a": 3.84, "c": 7.528}, "sites": [["Sr", "1a", 0, 0, 0], ["Y", "1b", 0, 0, 0.5], ["Cu", "2h", 0.5, 0.5, 0.2655], ["O", "1c", 0.5, 0.5, 0], ["O", "4i", 0, 0.5, 0.3095]]}}, "notes_on_the_results": {"notes": ["Through its 12 O, Sr shares faces with 4 Sr, 2 Y and 8 Cu, and corners with 4 Sr and 8 Y. Through its 8 O, Y shares faces with 2 Sr, edges with 4 Y and 8 Cu, and corners with 8 Sr. Through its 5 O, Cu shares faces with 4 Sr, edges with 4 Y, and corners with 5 Cu (Cu–O–Cu 163 to 180°).", "The Cu ions lie on a symmetry axis and, by a rough count from the net moment, may have their d level partly filled, and no run started from a Jahn–Teller distortion that alternates from ion to ion. So r²SCAN could have missed a gap that needs such a distortion, or an order of the orbitals or charges.", "Without a U, the gap in r²SCAN of a compound with moments on an open d shell can be several times too narrow."]}, "run_times": {"relaxation_and_ground_state": ["The learned potential PET-MAD, first guess at the structure, which DFT may not use (9 atoms): 14 s on 4 vCPUs (AMD EPYC).", "r²SCAN single point, 10 runs: from 9 s (9 atoms, 294 k-points, light settings) to 31 s (9 atoms, 810 k-points, spin-polarised) on 4 vCPUs (AMD EPYC), summing to 3.2 min.", "r²SCAN single point, 6 runs (18 atoms, spin-polarised): from 14 s (144 k-points, light settings) to 19 s (400 k-points) on 16 vCPUs (AMD EPYC), summing to 1.7 min.", "r²SCAN relaxation, 4 runs (spin-polarised): from 10 s (9 atoms, 384 k-points, 5 steps) to 23 s (18 atoms, 245 k-points, 6 steps) on 16 vCPUs (AMD EPYC), summing to 63 s.", "r²SCAN single point, 2 runs (spin-polarised, light settings): 49 s (9 atoms, 294 k-points) and 61 s (18 atoms, 144 k-points) on 4 vCPUs (AMD EPYC).", "r²SCAN single point (18 atoms, 144 k-points, spin-polarised, light settings): 20 s on 16 vCPUs (Intel Xeon).", "r²SCAN single point with band energies, 2 runs (18 atoms, 400 k-points, spin-polarised): 18 s (bands at 26 k-points) and 29 s (bands at 112 k-points) on 16 vCPUs (AMD EPYC).", "Together these used 83 vCPU-minutes."]}}